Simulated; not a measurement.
{"formula": "MnNiSb", "space_group": "F-43m", "property": "sound speeds, the Debye temperature, and rough estimates of the thermal conductivity", "method": {"name": "Christoffel's equation for sound, starting from the crystal as relaxed in rVV10", "program": "VASP 6.6.1", "run_in": "rVV10", "by_quantity": ["Debye temperature, longitudinal speed of sound, transverse speed of sound: rVV10, from the elastic constants"], "in_general": "The elastic constants, from strained cells in the ground state's own method, give the speeds and the Debye temperature. Cahill's model gives the conductivity of a glass, and Slack's formula a rough one for the crystal, with no scattering calculated and the anharmonicity guessed from Poisson's ratio. In our test on 51 measured crystals, with r²SCAN's elastic constants, Slack's was typically off by a factor of 2.6, either way. The ground state's own program gives the stresses. Our own scripts fit the elastic constants to them, and apply the published formulas."}, "structure": {"cell": {"a": 5.949}, "sites": [["Mn", "4a", 0, 0, 0], ["Ni", "4c", 0.25, 0.25, 0.25], ["Sb", "4b", 0.5, 0.5, 0.5]], "relaxed_in": "rVV10", "starting_structure": "a measured one from the Crystallography Open Database"}, "values": {"longitudinal_sound_speed_of_a_polycrystal_in_km/s": 4.77, "shear_sound_speed_of_a_polycrystal_in_km/s": 2.48, "Debye_mean_of_the_sound_speeds_in_km/s": 2.78, "highest_sound_speed_in_any_direction_in_km/s": 4.87, "lowest_sound_speed_in_any_direction_in_km/s": 2.28, "acoustic_impedance_of_a_polycrystal_in_MRayl": 35.4, "Debye_temperature_from_the_elastic_constants_in_K": 318, "least_lattice_thermal_conductivity_at_300_K_by_Cahill's_model_in_W/(m_K)": 0.74, "lattice_thermal_conductivity_at_300_K_by_Slack's_formula_in_W/(m_K)": null}, "notes_on_the_results": {"notes": ["Sound, from the elastic constants by VASP's rVV10: in a polycrystal 4.77 km/s lengthwise and 2.48 in shear, from a bulk modulus of 108 GPa, a shear modulus of 45.8 GPa and a density of 7.43 g/cm³. Its acoustic impedance is 35.4 MRayl.", "The three waves' speeds in km/s are 4.63, 2.63 and 2.63 along a. Over all directions they range from 2.28 to 4.87.", "Debye temperature: 318 K, from a mean speed of 2.78 km/s, which is over the single crystal's directions and weights the slowest waves most.", "Cahill's model gives 0.74 W/(m K) at 300 K for the conductivity that its lattice would have as a glass, which is roughly the least that it could have.", "In rVV10 it is a metal, whose electrons carry and scatter heat, so Slack's estimate is left out."]}, "run_times": {"this_calculation": ["The learned potential PET-OMat, finite-difference Hessian to precondition DFT's relaxation, 3 runs (3 atoms): 1 to 11 s each on 4 vCPUs (Intel Xeon), summing to 21 s.", "VASP, rVV10 relaxation in a fixed cell for the elastic constants, 3 runs (3 atoms, 18×18×18 k-mesh, spin-polarised): from 3.7 min (1 step) to 22 min (3 steps) on 16 vCPUs (AMD EPYC), summing to 46 min.", "Together these used 12 vCPU-hours."]}}